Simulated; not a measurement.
{"formula": "LuRh2", "space_group": "Fd-3m", "property": "relaxed structure and ground state", "method": {"name": "MS2", "program": "VASP 6.6.1", "in_general": "The crystal is relaxed with density functional theory in VASP, a plane-wave PAW code, using MS2, a meta-GGA functional, with spin. DFT starts from a learned potential's guess (PET-MAD or PET-OMat) where that lies near the starting structure, and from the starting structure too where the guess goes far. A few collinear magnetic orders are tried wherever a moment survives, and the relaxation keeps the starting symmetry unless such an order lowers it. All this is at 0 K, for perfectly ordered crystals, without zero-point energy, spin–orbit coupling, a Hubbard U or long-range dispersion forces. VASP gives the energies, forces and stresses, and our own optimiser moves the atoms and the cell, with the stress corrected for the finite cutoff. In our tests, runs on one structure settled in states up to 0.17 eV per atom apart, and volumes were up to 8% too small."}, "values": {"volume_Å3_per_atom": 16.81, "density_g_per_cm3": 12.54, "formation_energy_eV_per_atom": -0.703, "band_gap_eV": 0.0, "magnetic_order": "none"}, "structure": {"origin_choice": 2, "cell": {"a": 7.389}, "sites": [["Lu", "8a", 0.125, 0.125, 0.125], ["Rh", "16d", 0.5, 0.5, 0.5]], "relaxed_in": "MS2", "starting_structure": "a measured one from the Crystallography Open Database", "before_relaxation": {"space_group": "Fd-3m", "origin_choice": 2, "cell": {"a": 7.416}, "sites": [["Lu", "8a", 0.125, 0.125, 0.125], ["Rh", "16d", 0.5, 0.5, 0.5]]}}, "measured": ["Measured at an unlisted temperature: a = 7.416 Å (Transactions of the Metallurgical Society of AIME 236, 1509, 1966; COD 1537888). The relaxed volume is 1.1% smaller."], "notes_on_the_results": {"notes": ["Relaxed LuRh₂: space group Fd-3m, 6 atoms in the primitive cell, 16.81 Å³ per atom, 12.54 g/cm³", "Neighbours: Lu has 12 Rh at 3.06 Å and 4 Lu at 3.20 Å. Rh has 6 Rh at 2.61 Å and 6 Lu at 3.06 Å [icosahedron].", "Formation energy: −0.703 eV per atom, from hcp Lu (space group P6_3/mmc) and fcc Rh (space group Fm-3m).", "Magnetism: no moments. No lower state came from starting with parallel spins.", "Band gap (MS2): none, so it is a metal. The density of states at the Fermi level, averaged over about 0.1 eV, is 0.55 per eV per atom."]}, "run_times": {"this_calculation": ["VASP, MS2 single point, 4 runs (6 atoms): from 2.3 min (6×6×6 k-mesh, light settings) to 5.1 min (8×8×8 k-mesh) on 4 vCPUs (AMD EPYC), summing to 15 min.", "The learned potential PET-OMat, finite-difference Hessian to precondition DFT's relaxation (6 atoms): 13 s on 4 vCPUs (Intel Xeon).", "VASP, MS2 relaxation (6 atoms, 6×6×6 k-mesh, 3 steps): 4.1 min on 16 vCPUs (Intel Xeon).", "VASP, MS2 single point with band energies (6 atoms, 432 k-points, bands at 51 k-points): 3.7 min on 16 vCPUs (AMD EPYC).", "Together these used 3.1 vCPU-hours."]}}